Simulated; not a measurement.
{"formula": "LaRhZn2", "space_group": "Cmcm", "property": "plasma frequency and Fermi velocity", "method": {"name": "r²SCAN", "program": "The DFT code and BoltzTraP2 26.3.1", "known_error": "In our tests on 28 metals, its plasma frequencies missed the measured ones by 13% in the median and were mostly too high, most of all in the magnets Fe and FeSn, at 1.7 and 2.6 times the measured."}, "notes": ["BoltzTraP2 interpolated the bands from 4167 irreducible k-points. The sums over the Fermi surface are at 300 K, without spin–orbit coupling. The plasma frequency is Drude's, unscreened. All electrons are taken to have one mean free path λ, which isn't calculated. Correlations that make electrons heavier are left out."], "caution": "The crystal's structure or ground state is in some doubt; see the notes after the results.", "structure": {"cell": {"a": 4.146, "b": 9.935, "c": 7.618}, "sites": [["La", "4c", 0, 0.0597, 0.25], ["Rh", "4c", 0, 0.7953, 0.25], ["Zn", "8f", 0, 0.3411, 0.0498]], "relaxed_in": "r²SCAN", "starting_structure": "a calculated one from the Alexandria database"}, "values": {"plasma_frequency_eV": 4.02, "rms_fermi_velocity_1e5_m_per_s": 5.08, "resistivity_times_mean_free_path_1e-16_ohm_m2": 16.6, "lowest_plasma_frequency_eV": 2.79, "highest_plasma_frequency_eV": 4.8, "resistivity_times_mean_free_path_along_best_axis_1e-16_ohm_m2": 11.5, "resistivity_times_mean_free_path_along_worst_axis_1e-16_ohm_m2": 30.5}, "ground_state": {"method": "r²SCAN", "program": "dft", "energy_above_hull_meV_per_atom": 29, "magnetic_order": "none"}, "notes_on_the_results": {"notes": ["The plasma frequency is 4.80 eV along a, 4.20 along c and 2.79 along b, with a root mean square of 4.02. On their own k-mesh, these sums have 0.47 states per eV and atom at the Fermi level.", "The resistivity times λ is 11.5 × 10⁻¹⁶ Ω m² along a, 16.4 along c and 30.5 along b, with a harmonic mean of 16.6.", "The remaining notes are on the crystal's structure and ground state.", "The crystal lies 29 meV per atom above another structure of this formula, one from our own calculations in space group Pnma."]}, "run_times": {"this_property": ["r²SCAN single point with band energies (8 atoms, 288 k-points, bands at 90 k-points): 18 s on 4 vCPUs (AMD EPYC).", "r²SCAN single point with band energies, 9 runs (8 atoms, 288 k-points): from 10 s (bands at 571 k-points) to 69 s (bands at 2,083 k-points) on 16 vCPUs (AMD EPYC), summing to 3.6 min.", "BoltzTraP2, band interpolation and Boltzmann transport, 4 runs (8 atoms, 4 bands): from 4 s (90 irreducible k-points) to 13 s (1,540 irreducible k-points) on 4 vCPUs (AMD EPYC), summing to 26 s.", "BoltzTraP2, band interpolation and Boltzmann transport (8 atoms, 4 bands, 4,167 irreducible k-points): 48 s on 32 vCPUs (Intel Xeon).", "Together these used 86 vCPU-minutes."]}}